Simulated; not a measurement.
{"formula": "MgO", "crystal": "MgO", "space_group": "Fm-3m", "property": "how much a point defect lowers the lattice thermal conductivity", "of": {"defect": "P on Mg's site", "site": "4a (0, 0, 0)", "charge": 3, "unpaired_electrons": 0, "guest's_distance_from_that_site_in_r²SCAN_Å": 0.0, "masses_amu": {"P": 31.0, "Mg": 24.3}, "1e20_per_cm3_as_percent_of_the_atoms": 0.092}, "series": ["Defects on Mg's site in MgO, at a charge of +3, as scatterers of heat", "P on Mg's site in MgO, at each charge, as a scatterer of heat", "P on Mg's site in different crystals, at a charge of +3, as a scatterer of heat"], "method": {"programs": "VASP 6.6.1 for the forces, phono3py 4.13 for three-phonon scattering and the Boltzmann equation, FourPhonon 1.3 for four-phonon scattering, and our own scripts for the sum over the three lowest branches, isotope scattering (by Tamura's formula), relaxations, force constants and T-matrix", "steps": ["The defect's spin and starting structure were taken from a separate search of ours in VASP, among several structures. By that search's energies in r²SCAN, set against HSE06's band edges, this is its stable charge for Fermi levels from 0 to 3.34 eV above the valence-band top, in a gap of 6.54 eV.", "It was relaxed in r²SCAN in supercells of 64 and 216 sites, and from r²SCAN's structure in HSE06 and in PBEsol in 64, each at that method's own lattice constants, in a uniform background charge. Since one k-point can distort a defect in the small supercell, r²SCAN relaxed it there with 4 symmetric ones, and the force that one alone then leaves was taken out of the other two methods' relaxations. Its distances and stretching constants are given for the large supercell in r²SCAN, and for the small one in the other two.", "In each of those, force constants were calculated for the guest and its first neighbours, and for any far-moved or spin-bearing atoms and their neighbours, by moves of ±0.02 Å, with symmetry used for equivalent atoms. In r²SCAN's small supercell that was done for the nearest 19 atoms, out to about the second neighbours, and every method takes the outer ones' part from there. HSE06 and PBEsol take the change from the small supercell to the large one from r²SCAN. Further out, to about 8 Å, the change in the force constants comes from the defect's strain and the pure crystal's third-order constants.", "Each phonon's rate of scattering is the T-matrix's, which holds to all orders for one defect in an endless crystal (after Mingo and others, 2010). It's averaged over the defect's orientations, multiplied by the concentration, and added to the phonon's other rates. A rate that is given for a frequency is a weighted mean over the phonons within about 12% of it, each scaled to it as the fourth power (or within about 20% and as the square, for the pure crystal's). So near a sharp resonance it can be far from the rate at that very frequency. Mass and bonds interfere, so their separate parts don't add up to the whole. A resonance here is a frequency at which one scattering channel's phase shift rises through an odd multiple of π/2, where that channel scatters as strongly as it can. It may be sharp or very broad, and is counted only if the shift goes on by at least 0.1π before it falls back. The shifts are found with the crystal's spectrum smoothed over about 0.2% of its highest frequency, so a resonance that needs a sharper feature of that spectrum, such as a flat band's edge, isn't counted. In 200 tests on coarser grids of frequencies and wavevectors, 96% gave the same result within 3%. In the others the lowest resonance moved by up to 60%, or was found on only one grid.", "The pure crystal was relaxed in each method, at 0 K and with no thermal expansion. HSE06's was relaxed in r²SCAN with the hybrid's change in the forces and stress added, as found in a supercell of 64 atoms.", "Its harmonic force constants come from moving each atom by ±0.02 Å, in r²SCAN in a supercell of 216 atoms. HSE06's and PBEsol's are those, plus the method's own difference from r²SCAN in 64 atoms. Each supercell has one k-point, away from Γ, and a cutoff of 420 eV. The dipoles' long-range part has VASP's Born charges in PBEsol, and the electronic permittivity in r²SCAN from our DFT code. It's multiplied by 1.01 in HSE06 and 0.92 in PBEsol, as fitted to their distant force constants.", "Its third- and fourth-order constants were fitted to the forces in small, randomly shaken supercells, in r²SCAN and in PBEsol. HSE06 has no fit of its own. It takes r²SCAN's, with the third order multiplied by 0.98, the ratio of the two methods' cubic forces in one shaken supercell.", "The conductivity is the lattice's alone, with three-phonon, four-phonon and natural isotope scattering, and is a mean over directions unless one is named. Relaxation times were summed over a mesh of 29,791 wavevectors, except in the three lowest branches, which our own script summed over 6,000 distinct ones that crowd towards Γ. There the three- and four-phonon rates are interpolated, with the three-phonon ones near Γ calculated on meshes two and four times as fine. For longer waves than were calculated, both are taken to fall as the square of the frequency. What the full solution of the Boltzmann equation adds to the relaxation times' result was taken from a mesh of 9,261 wavevectors, and the tunnelling between branches was added."], "known_error": "This method missed our pass mark against measurements at 300 K. For 11 impurities that give few free carriers, r²SCAN's added thermal resistivity is typically off by a factor of 1.6, either way, where the mark was 1.5. The worst three are off by 2.5 to 3, and the conductivity itself typically by 22%. Of 21 pairs of their samples that differ clearly, 15 are in the right order. A twelfth impurity gave no result. No oxide is in that check. It's much worse for dopants that give free carriers. For five in Si, 3C-SiC and GaN, the measured added resistivity is typically four times r²SCAN's, and can be far more, probably because the carriers' own scattering is left out. So these values aren't those of a crystal with that many free carriers. The change in the force constants is cut off beyond the nearest atoms, in every method alike. Against r²SCAN's own forces for a frozen sound wave, on ten dopants, that put the bonds' part of the scattering off by about 10% in the middle of the acoustic band, and by a typical factor of 1.5 (2.7 at worst) at the lowest frequencies tested, either way. Against published calculations of 12 defects, r²SCAN's added resistivity is within 40% for nine. For three shallow dopants it's about two to four times smaller than theirs, which we haven't explained."}, "results": {"r²SCAN": {"mean_conductivity_at_300_K_without_free_carriers_W_per_m_K": {"pure": 50.4, "1e17 per cm³": 50.3, "1e18 per cm³": 50.2, "1e19 per cm³": 48.5, "1e20 per cm³": 38.7, "1e21 per cm³": 20.8}, "defects_per_cm3_that_lower_it_by": {"a tenth": 3.1e+19, "half": 5.4e+20}, "with_1e20_defects_per_cm3": {"fall_at_300_K_percent": 23, "added_thermal_resistivity_at_300_K_m_K_per_kW": 6.0, "conductivity_at_300_K_with_part_of_the_scattering_W_per_m_K": {"the change of mass alone": 49.5, "the change of the bonds alone": 38.8}, "other_conductivities_W_per_m_K": {"at 200 K": {"pure": 81.8, "with_defects": 57.7}, "at 400 K": {"pure": 36.0, "with_defects": 29.5}, "at 600 K": {"pure": 22.3, "with_defects": 19.7}, "with boundaries that limit free paths to 20 nm, at 300 K": {"pure": 19.7, "with_defects": 16.0}, "with boundaries that limit free paths to 100 nm, at 300 K": {"pure": 32.9, "with_defects": 24.8}, "with boundaries that limit free paths to 1000 nm, at 300 K": {"pure": 44.2, "with_defects": 33.1}}, "below_which_half_of_the_heat_is_carried_by_relaxation_times_at_300_K": {"frequency_THz": {"pure": 6.9}, "free_path_nm": {"pure": 33}}, "mean_scattering_rates_of_phonons_at_300_K_per_ns": {"2 THz": {"by_the_defects": 0.94, "by_their_mass_alone": 0.007, "by_their_bonds_alone": 0.92, "in_the_pure_crystal": 55}, "3 THz": {"by_the_defects": 4.0, "by_their_mass_alone": 0.04, "by_their_bonds_alone": 3.9, "in_the_pure_crystal": 140}, "4 THz": {"by_the_defects": 13, "by_their_mass_alone": 0.15, "by_their_bonds_alone": 12, "in_the_pure_crystal": 300}, "6 THz": {"by_the_defects": 140, "by_their_mass_alone": 1.4, "by_their_bonds_alone": 130, "in_the_pure_crystal": 330}, "8 THz": {"by_the_defects": 130, "by_their_mass_alone": 15, "by_their_bonds_alone": 130, "in_the_pure_crystal": 370}, "12 THz": {"by_the_defects": 200, "by_their_mass_alone": 4.8, "by_their_bonds_alone": 200, "in_the_pure_crystal": 540}}}, "lowest_resonance": {"frequency_THz": 10}, "the_guest's_neighbours": [{"to": "6 O", "stretching_constant_eV_per_Å2": 3.0}], "Mg's_neighbours_in_the_pure_crystal": [{"to": "6 O", "distance_Å": 2.1, "stretching_constant_eV_per_Å2": 1.4}], "principal_stiffnesses_against_moving_that_atom_alone_eV_per_Å2": {"P": [32.8, 32.8, 32.8], "Mg in the pure crystal": [12.3, 12.3, 12.3]}}, "HSE06": {"mean_conductivity_at_300_K_without_free_carriers_W_per_m_K": {"pure": 51.2, "1e17 per cm³": 51.2, "1e18 per cm³": 51.0, "1e19 per cm³": 49.4, "1e20 per cm³": 39.6, "1e21 per cm³": 21.4}, "defects_per_cm3_that_lower_it_by": {"a tenth": 3.2e+19, "half": 5.7e+20}, "with_1e20_defects_per_cm3": {"fall_at_300_K_percent": 23, "added_thermal_resistivity_at_300_K_m_K_per_kW": 5.7, "conductivity_at_300_K_with_part_of_the_scattering_W_per_m_K": {"the change of mass alone": 50.4, "the change of the bonds alone": 39.8}, "other_conductivities_W_per_m_K": {"at 200 K": {"pure": 83.3, "with_defects": 59.2}, "at 400 K": {"pure": 36.7, "with_defects": 30.2}, "at 600 K": {"pure": 22.6, "with_defects": 20.0}, "with boundaries that limit free paths to 20 nm, at 300 K": {"pure": 19.8, "with_defects": 16.1}, "with boundaries that limit free paths to 100 nm, at 300 K": {"pure": 33.2, "with_defects": 25.1}, "with boundaries that limit free paths to 1000 nm, at 300 K": {"pure": 44.8, "with_defects": 33.7}}, "below_which_half_of_the_heat_is_carried_by_relaxation_times_at_300_K": {"frequency_THz": {"pure": 6.8}, "free_path_nm": {"pure": 34}}, "mean_scattering_rates_of_phonons_at_300_K_per_ns": {"2 THz": {"by_the_defects": 0.95, "by_their_mass_alone": 0.0072, "by_their_bonds_alone": 0.94, "in_the_pure_crystal": 53}, "3 THz": {"by_the_defects": 4.1, "by_their_mass_alone": 0.041, "by_their_bonds_alone": 4.0, "in_the_pure_crystal": 130}, "4 THz": {"by_the_defects": 13, "by_their_mass_alone": 0.16, "by_their_bonds_alone": 12, "in_the_pure_crystal": 290}, "6 THz": {"by_the_defects": 140, "by_their_mass_alone": 1.5, "by_their_bonds_alone": 120, "in_the_pure_crystal": 330}, "8 THz": {"by_the_defects": 130, "by_their_mass_alone": 15, "by_their_bonds_alone": 130, "in_the_pure_crystal": 370}, "12 THz": {"by_the_defects": 200, "by_their_mass_alone": 5.0, "by_their_bonds_alone": 200, "in_the_pure_crystal": 540}}}, "lowest_resonance": {"frequency_THz": 11}, "the_guest's_neighbours": [{"to": "6 O"}], "Mg's_neighbours_in_the_pure_crystal": [{"to": "6 O", "distance_Å": 2.1, "stretching_constant_eV_per_Å2": 1.3}], "principal_stiffnesses_against_moving_that_atom_alone_eV_per_Å2": {"P": [35.4, 35.4, 35.4], "Mg in the pure crystal": [12.3, 12.3, 12.3]}}, "PBEsol": {"mean_conductivity_at_300_K_without_free_carriers_W_per_m_K": {"pure": 50.5, "1e17 per cm³": 50.5, "1e18 per cm³": 50.3, "1e19 per cm³": 48.6, "1e20 per cm³": 38.3, "1e21 per cm³": 20.1}, "defects_per_cm3_that_lower_it_by": {"a tenth": 3e+19, "half": 4.9e+20}, "with_1e20_defects_per_cm3": {"fall_at_300_K_percent": 24, "added_thermal_resistivity_at_300_K_m_K_per_kW": 6.3, "conductivity_at_300_K_with_part_of_the_scattering_W_per_m_K": {"the change of mass alone": 49.6, "the change of the bonds alone": 38.5}, "other_conductivities_W_per_m_K": {"at 200 K": {"pure": 81.1, "with_defects": 56.3}, "at 400 K": {"pure": 36.2, "with_defects": 29.3}, "at 600 K": {"pure": 22.3, "with_defects": 19.6}, "with boundaries that limit free paths to 20 nm, at 300 K": {"pure": 20.0, "with_defects": 16.1}, "with boundaries that limit free paths to 100 nm, at 300 K": {"pure": 33.5, "with_defects": 25.0}, "with boundaries that limit free paths to 1000 nm, at 300 K": {"pure": 44.8, "with_defects": 33.1}}, "below_which_half_of_the_heat_is_carried_by_relaxation_times_at_300_K": {"frequency_THz": {"pure": 6.9}, "free_path_nm": {"pure": 30}}, "mean_scattering_rates_of_phonons_at_300_K_per_ns": {"2 THz": {"by_the_defects": 0.96, "by_their_mass_alone": 0.0078, "by_their_bonds_alone": 0.95, "in_the_pure_crystal": 55}, "3 THz": {"by_the_defects": 4.1, "by_their_mass_alone": 0.045, "by_their_bonds_alone": 3.9, "in_the_pure_crystal": 150}, "4 THz": {"by_the_defects": 13, "by_their_mass_alone": 0.17, "by_their_bonds_alone": 12, "in_the_pure_crystal": 290}, "6 THz": {"by_the_defects": 130, "by_their_mass_alone": 1.6, "by_their_bonds_alone": 120, "in_the_pure_crystal": 310}, "8 THz": {"by_the_defects": 130, "by_their_mass_alone": 15, "by_their_bonds_alone": 130, "in_the_pure_crystal": 350}, "12 THz": {"by_the_defects": 210, "by_their_mass_alone": 5.3, "by_their_bonds_alone": 210, "in_the_pure_crystal": 550}}}, "lowest_resonance": {"frequency_THz": 10}, "the_guest's_neighbours": [{"to": "6 O"}], "Mg's_neighbours_in_the_pure_crystal": [{"to": "6 O", "distance_Å": 2.1, "stretching_constant_eV_per_Å2": 1.3}], "principal_stiffnesses_against_moving_that_atom_alone_eV_per_Å2": {"P": [32.2, 32.2, 32.2], "Mg in the pure crystal": [11.8, 11.8, 11.8]}}}, "structure": {"host": {"cell_in_Å": {"r²SCAN": {"a": 4.193}, "HSE06": {"a": 4.197}, "PBEsol": {"a": 4.208}}, "sites_in_r²SCAN": [["Mg", "4a", 0.0, 0.0, 0.0], ["O", "4b", 0.5, 0.5, 0.5]], "starting_structure": "a measured one from the Crystallography Open Database"}, "the_guest's_place_in_r²SCAN_as_fractions_of_the_cell": [0.0, 0.0, 0.0], "nearby_atoms_in_r²SCAN_in_Å_from_the_guest_with_x_along_a_and_y_in_the_plane_of_a_and_b": [["P", 0.0, 0.0, 0.0], ["O", 0.0, 0.0, 1.75], ["O", 0.0, 1.75, 0.0], ["O", -1.75, 0.0, 0.0], ["O", 1.75, 0.0, 0.0], ["O", 0.0, -1.75, 0.0], ["O", 0.0, 0.0, -1.75], ["Mg", 2.12, 2.12, 0.0], ["Mg", -2.12, -2.12, 0.0], ["Mg", -2.12, 0.0, -2.12], ["Mg", 0.0, 2.12, -2.12], ["Mg", 2.12, 0.0, 2.12], ["Mg", 0.0, -2.12, 2.12], ["Mg", 2.12, -2.12, 0.0], ["Mg", 0.0, -2.12, -2.12], ["Mg", 2.12, 0.0, -2.12], ["Mg", -2.12, 2.12, 0.0], ["Mg", -2.12, 0.0, 2.12], ["Mg", 0.0, 2.12, 2.12]]}, "notes": {"on all the methods": ["These values are for this defect alone, spread at random, with no clusters or precipitates. The higher concentrations may be far more than the crystal can dissolve.", "A charged defect comes with free carriers or with other defects that balance its charge, and their own scattering is left out, as is any heat that carriers conduct. For a shallow dopant, the free carriers can scatter more than the dopant does.", "The charge's pull on the ions is included only within the supercell. In 16 tests in r²SCAN, carrying it on to 11 Å by Coulomb's law typically raised the added resistivity by about 10% (from −4 to +21%), so it's probably a little low here, unless other charges screen that pull. The rates at the lowest frequencies typically rose by half, and at most nearly threefold, while some others fell. In 56 more tests it moved the lowest resonance by over 10% in about a tenth, and at most by a factor of two.", "Spin–orbit coupling is left out.", "In r²SCAN, the added resistivity at 1e20 per cm³ changes by 0.79% without the finest mesh of wavevectors, by relaxation times, and by 1% if the second neighbours' own force constants come from the strain alone.", "The pure crystal's own force constants and scattering rates were calculated once beforehand, in 138 core-hours, which the runs below leave out.", "VASP prints its BRMIX warning once in a charged cell's first, rough run, since that starts from neutral atoms' density. That one is harmless."]}, "run_times": ["r²SCAN relaxation in VASP, 3 runs (64 to 216 atoms): 321 to 1,590 s each on 32 vCPUs (AMD EPYC).", "r²SCAN relaxation in VASP (64 atoms): 40 s on 16 vCPUs (AMD EPYC).", "r²SCAN force constants in VASP (64 atoms): 528 s on 16 vCPUs (AMD EPYC).", "the change in the force constants, and the supercell's stability, 4 runs: 1 to 3 s each on 4 vCPUs (AMD EPYC, Intel Xeon).", "r²SCAN force constants in VASP (216 atoms): 1,659 s on 32 vCPUs (Intel Xeon).", "the change in the force constants, matched between the supercells, 3 runs: 1 to 2 s each on 4 vCPUs (Intel Xeon).", "the T-matrix, and the Boltzmann equation in phono3py, 3 runs: 264 to 293 s each on 16 vCPUs (AMD EPYC, Intel Xeon).", "the scattering's phase shifts, for any resonances, 3 runs: 69 to 79 s each on 16 vCPUs (Intel Xeon).", "HSE06 relaxation in VASP (64 atoms): 286 s on 16 vCPUs (AMD EPYC).", "HSE06 force constants in VASP (64 atoms): 930 s on 16 vCPUs (AMD EPYC).", "PBEsol relaxation in VASP (64 atoms): 111 s on 16 vCPUs (Intel Xeon).", "PBEsol force constants in VASP (64 atoms): 206 s on 16 vCPUs (AMD EPYC)."]}